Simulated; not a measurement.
{"material": "amorphous Zr₀.₈Al₀.₂O₁.₉ on 4H-SiC", "family": "amorphous insulators on GaN and silicon carbide", "design": {"channel": "4H-SiC", "host": "Zr", "guest": "Al", "share": 0.2, "nitrogen": 0}, "what": "one cell of amorphous Zr₀.₈Al₀.₂O₁.₉", "formula": "Al8Zr32O76", "method": "Quenched from the melt with the learned potential PET-MAD, which also gave the vibrations, and relaxed with its cell in r²SCAN (our DFT code). The gap with vibrations is from one snapshot, so its difference from the gap at rest is noisy. A gap is at Γ. It passes over one filled level for every 20 anions, and up to as many empty ones that are spread over fewer than ten atoms. The optical permittivity is from r²SCAN in VASP.", "check_against_measurements": {"summary": "Barriers for holes were compared with 18 photoemission values from three groups, mostly of simple oxides on GaN. A change of insulator within one group's values was 0.63 eV off, against 1.03 eV for predicting no change, but among the metal oxides alone it was hardly better than predicting no change. Barriers for electrons failed the same check (1.6 eV off, no better than no change), and oxynitrides, the interface's own dipole and the other properties are unchecked.", "properties": {"barrier for holes": {"bar": "missed, with an error in a change of 0.63 eV, where 0.5 was allowed and predicting no change gives 1.03", "least_change_taken_as_resolved": "0.65 eV"}}, "failed": {"barrier for electrons": "an error in a change of 1.63 eV, against a bar of 0.50 and 1.60 for predicting no change"}}, "known_limit": "Against 12 measured cases on GaN and SiC, ten of this method's conduction edges were within about 0.8 eV, as often high as low. MgO's was about 3 eV too low, and that of an oxide of Al and Ti 1.5 eV too high. So a change in the barrier for electrons between insulators was no better than predicting none.", "caveats": ["By our own rule, a cell is partly crystallised if its cations' strongest Bragg peak is over half a perfect crystal's. Glassy ones have 0.15 to 0.4 of it, and some lie between.", "The hybrid's gaps of these glasses can miss those of real films by about 2 eV either way. Silica's is 9.9 eV against a measured 8.9 (Afanas'ev and Stesmans, 2000), and MgO's barriers on GaN are 2.3 eV for holes and 0.1 for electrons, against a measured 1.2 and 2.8 (Supardan and colleagues, 2019)."], "quench_ps": 14.1, "partly_crystallised": false, "density_g_cm3": 4.94, "optical_permittivity_zz": 4.144, "gap_ev": {"r2scan": 4.322, "hse06": 5.43, "dielectric_dependent_pbe0": 6.115, "dielectric_dependent_pbe0_with_vibrations": 5.724}, "cations": {"Al": {"anions_around": 4.75, "median_bond_angstrom": 1.823}, "Zr": {"anions_around": 6.5, "median_bond_angstrom": 2.137}}, "largest_force_left_ev_angstrom": 0.034, "structure_from_learned_potential": {"lattice_angstrom": [[11.36, 0.0, 0.0], [0.0, 11.36, 0.0], [0.0, 0.0, 11.36]], "sites_fractional": [["O", 0.8263, 0.6637, 0.039], ["Zr", 0.6061, 0.4501, 0.3166], ["O", 0.0537, 0.1275, 0.8937], ["Zr", 0.9043, 0.979, 0.5272], ["Zr", 0.3412, 0.5619, 0.2964], ["O", 0.0282, 0.73, 0.5673], ["O", 0.6212, 0.6043, 0.0975], ["Zr", 0.4394, 0.362, 0.0999], ["Al", 0.209, 0.2044, 0.2496], ["O", 0.305, 0.4951, 0.4816], ["O", 0.6301, 0.1636, 0.5885], ["O", 0.489, 0.7189, 0.5892], ["O", 0.4273, 0.006, 0.2682], ["O", 0.1891, 0.3454, 0.3206], ["Zr", 0.2084, 0.217, 0.933], ["O", 0.087, 0.024, 0.5673], ["O", 0.7604, 0.5371, 0.2812], ["Zr", 0.012, 0.9118, 0.1996], ["O", 0.1238, 0.6196, 0.8277], ["O", 0.879, 0.2791, 0.0174], ["O", 0.3423, 0.3488, 0.9305], ["Zr", 0.3344, 0.8464, 0.2664], ["O", 0.8118, 0.9155, 0.9441], ["Zr", 0.1324, 0.6221, 0.4668], ["O", 0.1509, 0.9091, 0.8182], ["O", 0.2988, 0.71, 0.4007], ["Zr", 0.1183, 0.4488, 0.1637], ["Al", 0.9566, 0.355, 0.9001], ["O", 0.2361, 0.1771, 0.7627], ["Zr", 0.3179, 0.9041, 0.8982], ["O", 0.1103, 0.3805, 0.9243], ["Al", 0.7017, 0.5014, 0.6574], ["Zr", 0.7361, 0.1923, 0.417], ["O", 0.9122, 0.0355, 0.7308], ["O", 0.5148, 0.5934, 0.3764], ["Zr", 0.6159, 0.9463, 0.3145], ["O", 0.0813, 0.1095, 0.2808], ["O", 0.0317, 0.8299, 0.0272], ["O", 0.7147, 0.7598, 0.3842], ["O", 0.7656, 0.0096, 0.399], ["Zr", 0.4337, 0.0688, 0.0887], ["O", 0.2535, 0.7033, 0.6205], ["Zr", 0.6899, 0.2246, 0.0543], ["O", 0.3892, 0.6905, 0.1887], ["Zr", 0.8455, 0.6851, 0.5176], ["O", 0.4533, 0.5287, 0.9711], ["Zr", 0.9822, 0.6699, 0.9559], ["Zr", 0.2573, 0.5353, 0.9304], ["O", 0.0072, 0.9314, 0.3866], ["O", 0.5303, 0.4498, 0.638], ["O", 0.3722, 0.9119, 0.7216], ["O", 0.8626, 0.3577, 0.4339], ["Zr", 0.7189, 0.5396, 0.9528], ["Zr", 0.0719, 0.1383, 0.7065], ["O", 0.8638, 0.5382, 0.6349], ["O", 0.6265, 0.3418, 0.4479], ["O", 0.9585, 0.3963, 0.2176], ["O", 0.7916, 0.2013, 0.2357], ["O", 0.9563, 0.7798, 0.8152], ["Zr", 0.7451, 0.7073, 0.2013], ["O", 0.4073, 0.2621, 0.5082], ["O", 0.889, 0.4965, 0.9044], ["O", 0.2557, 0.9199, 0.4266], ["O", 0.8593, 0.1587, 0.5507], ["O", 0.7248, 0.1494, 0.8941], ["O", 0.6158, 0.3547, 0.1653], ["O", 0.6439, 0.5536, 0.7959], ["O", 0.4346, 0.0252, 0.5416], ["O", 0.9538, 0.5958, 0.3998], ["Zr", 0.4873, 0.0681, 0.7112], ["Zr", 0.1077, 0.7592, 0.7265], ["Zr", 0.3914, 0.5758, 0.6129], ["O", 0.502, 0.8413, 0.4081], ["O", 0.4958, 0.2505, 0.7398], ["O", 0.893, 0.7921, 0.2248], ["O", 0.5732, 0.1263, 0.3607], ["O", 0.6243, 0.0502, 0.0936], ["O", 0.1827, 0.8807, 0.2044], ["Al", 0.5439, 0.2989, 0.5826], ["Zr", 0.2309, 0.3242, 0.4877], ["Zr", 0.3668, 0.8532, 0.5474], ["Zr", 0.4985, 0.4085, 0.8272], ["O", 0.6461, 0.3771, 0.9411], ["O", 0.4351, 0.4115, 0.2759], ["O", 0.6828, 0.6059, 0.5408], ["O", 0.4009, 0.8845, 0.0712], ["O", 0.4664, 0.0214, 0.8924], ["O", 0.3457, 0.508, 0.7662], ["O", 0.2708, 0.0588, 0.9967], ["O", 0.2917, 0.4754, 0.1186], ["O", 0.5826, 0.7974, 0.9214], ["O", 0.8232, 0.8422, 0.5859], ["O", 0.1285, 0.2617, 0.1184], ["Zr", 0.937, 0.3777, 0.5946], ["Al", 0.585, 0.7062, 0.4598], ["Al", 0.1399, 0.0249, 0.4153], ["Zr", 0.9542, 0.2039, 0.1618], ["O", 0.5082, 0.2194, 0.0169], ["O", 0.3457, 0.2123, 0.1691], ["O", 0.9518, 0.0413, 0.0895], ["O", 0.9444, 0.2826, 0.7564], ["O", 0.324, 0.7189, 0.9266], ["O", 0.2614, 0.1455, 0.3953], ["O", 0.0895, 0.2578, 0.5714], ["Zr", 0.6513, 0.9605, 0.9237], ["Al", 0.4218, 0.1225, 0.417], ["O", 0.1073, 0.5828, 0.0485], ["O", 0.0943, 0.4695, 0.5458], ["Al", 0.8906, 0.471, 0.3319], ["Zr", 0.7646, 0.165, 0.72], ["Zr", 0.4834, 0.711, 0.0328], ["Zr", 0.9737, 0.9575, 0.9112], ["O", 0.7434, 0.3475, 0.6693], ["O", 0.1572, 0.5691, 0.2936], ["O", 0.6186, 0.8301, 0.18], ["O", 0.6472, 0.0061, 0.7433]]}, "structure_after_r2scan": {"lattice_angstrom": [[11.4, -0.053, 0.074], [-0.053, 11.365, -0.023], [0.074, -0.023, 11.29]], "sites_fractional": [["O", 0.8304, 0.6584, 0.0411], ["Zr", 0.6056, 0.4521, 0.3201], ["O", 0.0553, 0.1273, 0.8944], ["Zr", 0.9019, 0.9795, 0.5281], ["Zr", 0.3406, 0.5598, 0.2949], ["O", 0.0278, 0.7287, 0.5655], ["O", 0.6226, 0.6022, 0.0949], ["Zr", 0.4456, 0.3637, 0.0967], ["Al", 0.2083, 0.2035, 0.2492], ["O", 0.3032, 0.4937, 0.481], ["O", 0.6285, 0.1652, 0.5905], ["O", 0.4887, 0.7215, 0.5884], ["O", 0.4233, 0.0087, 0.2706], ["O", 0.188, 0.3438, 0.3202], ["Zr", 0.2107, 0.2185, 0.9323], ["O", 0.0838, 0.0241, 0.5677], ["O", 0.7606, 0.5361, 0.2809], ["Zr", 0.0122, 0.9138, 0.1992], ["O", 0.1264, 0.6231, 0.8275], ["O", 0.8792, 0.2782, 0.0186], ["O", 0.3488, 0.3463, 0.9301], ["Zr", 0.3335, 0.8446, 0.2663], ["O", 0.8103, 0.9166, 0.946], ["Zr", 0.1312, 0.6204, 0.4648], ["O", 0.1536, 0.9093, 0.8172], ["O", 0.2969, 0.7085, 0.3993], ["Zr", 0.1203, 0.4463, 0.1599], ["Al", 0.9591, 0.3535, 0.9014], ["O", 0.2352, 0.1802, 0.7601], ["Zr", 0.3189, 0.9039, 0.899], ["O", 0.1116, 0.3788, 0.9278], ["Al", 0.7027, 0.5014, 0.6548], ["Zr", 0.735, 0.1923, 0.4186], ["O", 0.9107, 0.0364, 0.7319], ["O", 0.5117, 0.594, 0.3794], ["Zr", 0.6167, 0.9509, 0.3057], ["O", 0.0816, 0.1059, 0.2798], ["O", 0.0323, 0.8304, 0.0275], ["O", 0.7151, 0.7582, 0.3825], ["O", 0.763, 0.01, 0.3992], ["Zr", 0.4306, 0.0695, 0.0909], ["O", 0.2551, 0.7042, 0.6212], ["Zr", 0.6907, 0.2226, 0.0618], ["O", 0.389, 0.6893, 0.188], ["Zr", 0.8446, 0.6853, 0.5137], ["O", 0.4524, 0.5334, 0.9701], ["Zr", 0.9859, 0.6691, 0.9563], ["Zr", 0.2617, 0.5433, 0.9311], ["O", 0.0058, 0.9294, 0.3877], ["O", 0.5306, 0.4507, 0.6364], ["O", 0.3763, 0.9124, 0.7232], ["O", 0.8622, 0.3571, 0.432], ["Zr", 0.7231, 0.5346, 0.9528], ["Zr", 0.0711, 0.139, 0.7073], ["O", 0.8623, 0.5381, 0.6298], ["O", 0.6269, 0.3421, 0.4495], ["O", 0.9595, 0.3963, 0.215], ["O", 0.7923, 0.1987, 0.2362], ["O", 0.957, 0.7802, 0.8165], ["Zr", 0.7437, 0.7064, 0.2002], ["O", 0.4062, 0.2621, 0.5061], ["O", 0.8925, 0.4937, 0.9033], ["O", 0.2547, 0.9183, 0.4298], ["O", 0.8575, 0.1605, 0.5519], ["O", 0.7224, 0.1508, 0.8983], ["O", 0.6206, 0.3548, 0.1695], ["O", 0.6477, 0.5513, 0.7966], ["O", 0.4326, 0.028, 0.5425], ["O", 0.9543, 0.5968, 0.3949], ["Zr", 0.4891, 0.0699, 0.7116], ["Zr", 0.107, 0.7606, 0.7236], ["Zr", 0.3912, 0.5773, 0.6094], ["O", 0.5037, 0.8444, 0.4055], ["O", 0.4936, 0.252, 0.74], ["O", 0.8833, 0.8041, 0.2206], ["O", 0.573, 0.1264, 0.3609], ["O", 0.6243, 0.0457, 0.1043], ["O", 0.1815, 0.8752, 0.2077], ["Al", 0.5405, 0.2986, 0.582], ["Zr", 0.2295, 0.323, 0.4874], ["Zr", 0.3687, 0.8553, 0.548], ["Zr", 0.4983, 0.413, 0.8247], ["O", 0.636, 0.3778, 0.9461], ["O", 0.4373, 0.412, 0.2735], ["O", 0.6814, 0.6067, 0.5394], ["O", 0.3999, 0.8848, 0.0729], ["O", 0.4684, 0.0232, 0.8951], ["O", 0.3468, 0.5105, 0.765], ["O", 0.2711, 0.0592, 0.996], ["O", 0.2937, 0.4728, 0.1175], ["O", 0.5807, 0.8, 0.917], ["O", 0.8232, 0.8406, 0.5862], ["O", 0.129, 0.2589, 0.1181], ["Zr", 0.9347, 0.3753, 0.594], ["Al", 0.5848, 0.709, 0.4587], ["Al", 0.1396, 0.0218, 0.4159], ["Zr", 0.9552, 0.2031, 0.1616], ["O", 0.5127, 0.2146, 0.0246], ["O", 0.3445, 0.2137, 0.1686], ["O", 0.9528, 0.0414, 0.0886], ["O", 0.9437, 0.2816, 0.758], ["O", 0.3253, 0.7198, 0.9297], ["O", 0.2592, 0.1443, 0.3952], ["O", 0.0867, 0.2574, 0.5707], ["Zr", 0.6513, 0.9613, 0.925], ["Al", 0.4199, 0.1211, 0.4146], ["O", 0.1104, 0.5843, 0.0494], ["O", 0.0915, 0.4685, 0.5445], ["Al", 0.8901, 0.4709, 0.3296], ["Zr", 0.7636, 0.1661, 0.7229], ["Zr", 0.4881, 0.7126, 0.0346], ["Zr", 0.9731, 0.9565, 0.9106], ["O", 0.7449, 0.3481, 0.6718], ["O", 0.1582, 0.5649, 0.292], ["O", 0.6133, 0.8231, 0.1764], ["O", 0.6489, 0.0084, 0.7441]]}, "run_times": ["r²SCAN and HSE06 on the channel's crystal in our DFT code (8 atoms): 8 s on 16 vCPUs (Intel Xeon).", "melt, quench and vibrations of the glass with PET-MAD, 6 runs (116 atoms): 927 to 3,151 s each on 4 vCPUs (AMD EPYC, Intel Xeon).", "r²SCAN relaxation of the glass in our DFT code, 6 runs (116 atoms): 116 to 660 s each on 16 vCPUs (AMD EPYC, Intel Xeon).", "levels of the glass in our DFT code, once with HSE06 and twice with dielectric-dependent PBE0, 6 runs (116 atoms): 345 to 671 s each on 16 vCPUs (AMD EPYC, Intel Xeon).", "melt and quench of the insulator on the channel with PET-MAD, 10 runs (267 atoms): 910 to 1,683 s each on 16 vCPUs (AMD EPYC, Intel Xeon).", "r²SCAN relaxation of the stack in our DFT code, 10 runs (363 atoms): 158 to 674 s each on 16 vCPUs (AMD EPYC, Intel Xeon)."]}